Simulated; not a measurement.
{"formula": "La2FeSn2", "space_group": "C2/m", "property": "magnetic ground state among collinear orders", "method": {"name": "r²SCAN", "program": "dft", "known_error": "On metals of V to Ni other than oxides and halides in our tests, it told rightly whether a magnet has a net moment or is an antiferromagnet in 82 of 96, made strong magnets' net moments 14% too large on average, and gave moments to 13 of 22 that have no magnetic order. Its competing phases and elements may have used any of our builds. Put on one zero, their energies agreed within 0.13 meV per atom in nine of ten, but about one magnetic run in fifty ended in another state."}, "notes": ["The moments are spins alone, and a site's is that within a sphere whose radius is about 0.4 of its atom's shortest bond.", "A label such as La1 counts that element's sites, in the structure's order.", "The values with spin–orbit coupling rest on a further run, with no atom moved and the spins started along c. All the others leave it out.", "r²SCAN puts the magnetic metals Cr, Fe and Co too low in energy beside many of their compounds, so one that has been made can seem unstable, most of all where that element is among its competing phases.", "Plain r²SCAN's moments in the antiferromagnetic metals that we tested were about right where the measured ones are large, but 1 to 2 μB too high where those are about 2 μB or less. Plain r²SCAN also gives moments, small or large, to many metals that have no magnetic order."], "caution": "Some of these results are doubtful; see the notes after them.", "values": {"magnetic_order": "antiferromagnetic", "kind_of_order_is_decided_in_this_method": true, "net_moment_μB_per_formula_unit": 0.0, "site_moments_μB": {"La1": [0.08, -0.08], "La2": [0.24, -0.24], "Fe": [2.98, -2.98]}, "with_spin_orbit": {"sizes_of_spin_moments_μB": {"La": {"from": 0.08, "to": 0.24}, "Fe": 2.98}}, "without_it_on_the_same_k_points": {"sizes_of_spin_moments_μB": {"La": {"from": 0.08, "to": 0.24}, "Fe": 2.98}}, "list_of_orders": [{"order": "the ground state's order (spins opposed in all of the Fe–Fe pairs at 3.67 Å, all at 5.87 Å, none at 7.46 Å and all at 7.50 Å)", "energy_meV_per_magnetic_atom": -31}, {"order": "spins opposed in half of the Fe–Fe pairs at 3.67 Å, none at 5.87 Å, none at 7.46 Å and all at 7.50 Å", "energy_meV_per_magnetic_atom": -18.8}, {"order": "spins opposed in all of the Fe–Fe pairs at 3.67 Å, none at 5.87 Å, all at 7.46 Å and none at 7.50 Å", "energy_meV_per_magnetic_atom": -18.6}, {"order": "spins opposed in half of the Fe–Fe pairs at 3.67 Å, all at 5.87 Å, all at 7.46 Å and none at 7.50 Å", "energy_meV_per_magnetic_atom": -17.4}, {"order": "parallel spins", "energy_meV_per_magnetic_atom": 0}]}, "structure": {"cell": {"a": 11.818, "b": 4.696, "c": 11.425, "beta": 118.77}, "sites": [["La", "4i", 0.0022, 0, 0.1684], ["La", "4i", 0.1865, 0, 0.6024], ["Fe", "4i", 0.2796, 0, 0.1333], ["Sn", "4i", 0.3424, 0, 0.9311], ["Sn", "4i", 0.4915, 0, 0.6293]], "relaxed_in": "r²SCAN", "starting_structure": "a guess, made by putting other elements into a structure that a learned potential had relaxed, and scaling its cell"}, "ground_state": {"method": "r²SCAN", "program": "dft", "energy_above_hull_meV_per_atom": 146}, "notes_on_the_results": {"notes": ["By their coarse meshes of k-points, the list's energies can be several meV off.", "Spins are opposed in all of the Fe–Fe pairs at 3.64 Å and in none at 4.70 Å. The spins form (001) layers 2.7 to 7.3 Å apart, two up and two down.", "This is the lowest state found from 13 collinear starts. The list's distances and energies, per Fe, are from rougher runs with fewer k-points, on the structure relaxed from parallel spins. With the two compared states relaxed and with the full k-points, this state lies 62 meV per Fe below parallel spins. The list leaves out further states, from −15.0 up.", "This order ends lower than in the list, after a relaxation that strains the crystal by up to 1.1% and shifts atoms by up to 0.09 Å."]}}